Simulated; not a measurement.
{"material": "CaPd2As2", "space_group": "I4/mmm (139)", "method": "Plane-wave PAW DFT in our DFT code, on a perfect, fully ordered crystal, which may really be disordered, or stable only at another pressure or temperature. The main method, r²SCAN, relaxed it at 0 K within its space group, and searched its primitive cell for a lower electronic or magnetic state. Its Fermi surface is in r²SCAN, PBEsol, LAK (the meta-GGA of Lebeda, Aschebrock and Kümmel), HSE06 and r²SCAN with spin–orbit coupling, all from that structure and any moments, with no further search. Spin–orbit coupling is left out unless it's named. The interpolated bands were cut into sheets at a row of energies, for a thermal mean at 295 K, and Chambers's formula was summed over the electrons' semiclassical orbits on them, without magnetic breakdown. Except in any section on phonons, the scattering isn't calculated. Every state is assumed to have either the same mean free path λ or the same relaxation time, whose size then cancels from the weak-field Hall coefficient.", "definitions": "The Hall tensor R is that of E = (R B) × J, and is negative for electrons. Its mean is a third of its trace. The Hall density is 1/|eR|, from that mean, and counts the carriers only for a single round pocket. ρλ is the resistivity times an equal path, and its mean is that of the mean conductivity. The Hall mobility is the size of the mean R over the mean resistivity, so in an anisotropic metal it mixes directions. It's left out where the anisotropy is extreme, or puts it above the mobility for every choice of axes. The ballistic conductance is per area of the named plane. x lies along a, y in the plane of a and b, and z at right angles to both.", "tests": "Our tests, as shares of a Hall tensor's largest component (or of 0.5e-10 m³/C, if that is more), for assumed scattering: in the main method, finer meshes and sheets moved about 4,000 metals' tensors at 0 K by a median 0.3%, about one in 100 by over 10%, and the worst by 56%. Our own sum over the triangles stands in for the orbits where the usual sheets failed, where ρλ differs over tenfold between directions, or where the tensors at 0 and 295 K lie very far apart. In PBEsol, VASP with BoltzTraP2 repeated 131 cells of up to 8 atoms within a median 2.5% for equal paths and 5% for equal times, though a tenth were over about 20% off, and the worst 73%. The finer settings moved the mean transverse magnetoresistance at 100 T nm by a median 0.3% of itself and up to 20%, where it's over 0.001%. HSE06's k-mesh is twice as coarse as the others', and neither it nor the phonons' meshes were tested.", "lab_check": "Our Hall coefficients missed their lab check, which was fixed beforehand for equal paths. In 15 nonmagnetic compounds at room temperature, two of them silicides and none an aluminide, the main method's differed from the measured ones by a median 59%, with one sign wrong, and 5 of 14 elements' signs were wrong too. For equal times the compounds' differed by 57%, with no sign wrong. With the phonons' own scattering they differed by 39%, with no sign wrong, in the 14 that gave a value. Most of the measurements are of films or were read off figures, and three doubtful ones were left out. Other studies of three of our worst misses, which we looked for only afterwards, differ from those used by up to tenfold and lie nearer to ours, so these figures may overstate our errors up to twofold.", "series": ["Crystals in I4/mmm with 2 As, 2 Pd and 1 X in the primitive cell: Hall coefficients", "Crystals in I4/mmm with 2 As, 1 Ca and 2 X in the primitive cell: Hall coefficients", "Crystals in I4/mmm with 1 Ca, 2 Pd and 2 X in the primitive cell: Hall coefficients"], "doubts": ["Some of these results are doubtful; see the notes after them."], "with_the_phonons'_scattering": "Its phonons weren't calculated, so its stability is unchecked too.", "Hall_coefficient_at_295_K_for_assumed_scattering_1e-10_m3_C": {"r²SCAN": {"equal_mean_free_paths": {"field along a": -0.423, "field along c": -0.395, "mean": -0.414}, "equal_relaxation_times": {"field along a": -0.385, "field along c": -0.339, "mean": -0.37}}, "PBEsol": {"equal_mean_free_paths": {"field along a": -0.363, "field along c": -0.604, "mean": -0.444}, "equal_relaxation_times": {"field along a": -0.122, "field along c": -0.404, "mean": -0.216}}, "LAK": {"equal_mean_free_paths": {"field along a": -0.453, "field along c": -0.167, "mean": -0.357}, "equal_relaxation_times": {"field along a": -0.586, "field along c": -0.182, "mean": -0.451}}, "HSE06": {"equal_mean_free_paths": {"field along a": -0.505, "field along c": -0.31, "mean": -0.44}, "equal_relaxation_times": {"field along a": -0.591, "field along c": -0.323, "mean": -0.502}}, "r²SCAN with spin–orbit coupling": {"equal_mean_free_paths": {"field along a": -0.413, "field along c": -0.416, "mean": -0.414}, "equal_relaxation_times": {"field along a": -0.268, "field along c": -0.287, "mean": -0.274}}}, "its_mean_for_equal_paths": {"sign": "All 5 methods with a value have it negative, though they share that assumption.", "range_across_methods_1e-10_m3_C": 0.087, "as_percent_of_their_mean_size": 21.0}, "from_that_mean": {"r²SCAN": {"sign": "as of electrons", "Hall_density_1e22_per_cm3": 15.1, "Hall_density_per_atom": 2.85, "Hall_mobility_for_each_nm_of_path_cm2_V_s": 0.289}, "PBEsol": {"sign": "as of electrons", "Hall_density_1e22_per_cm3": 14.1, "Hall_density_per_atom": 2.66, "Hall_mobility_for_each_nm_of_path_cm2_V_s": 0.313}, "LAK": {"sign": "as of electrons", "Hall_density_1e22_per_cm3": 17.5, "Hall_density_per_atom": 3.3, "Hall_mobility_for_each_nm_of_path_cm2_V_s": 0.248}, "HSE06": {"sign": "as of electrons", "Hall_density_1e22_per_cm3": 14.2, "Hall_density_per_atom": 2.68, "Hall_mobility_for_each_nm_of_path_cm2_V_s": 0.303}, "r²SCAN with spin–orbit coupling": {"sign": "as of electrons", "Hall_density_1e22_per_cm3": 15.1, "Hall_density_per_atom": 2.85, "Hall_mobility_for_each_nm_of_path_cm2_V_s": 0.288}}, "by_band_in_r²SCAN_for_equal_paths": {"about": "The bands near the Fermi level, upwards in energy, but for those with next to no part. Two that a screw axis sticks together on a face of the zone count as one.", "bands": [{"percent_of_the_conductivity": 55.8, "part_of_the_mean_Hall_coefficient_1e-10_m3_C": 1.01}, {"percent_of_the_conductivity": 44.2, "part_of_the_mean_Hall_coefficient_1e-10_m3_C": -1.43}]}, "magnetoresistance": {"about": "The rise of the resistivity in a field, in % and to no finer than 0.001, for equal paths. It depends only on the field times the path. A mean is over fields and currents along x, y and z. These values have no lab check.", "transverse_mean": {"r²SCAN": {"100 T nm": 0.49, "1000 T nm": 19.0}, "PBEsol": {"100 T nm": 0.55, "1000 T nm": 19.0}, "LAK": {"100 T nm": 0.44, "1000 T nm": 19.0}, "HSE06": {"100 T nm": 0.46, "1000 T nm": 19.0}, "r²SCAN with spin–orbit coupling": {"100 T nm": 0.47, "1000 T nm": 19.0}}, "longitudinal_mean": {"r²SCAN": {"100 T nm": 0.21, "1000 T nm": 9.4}, "PBEsol": {"100 T nm": 0.22, "1000 T nm": 9.2}, "LAK": {"100 T nm": 0.2, "1000 T nm": 9.8}, "HSE06": {"100 T nm": 0.2, "1000 T nm": 9.6}, "r²SCAN with spin–orbit coupling": {"100 T nm": 0.2, "1000 T nm": 9.3}}, "in_r²SCAN_at_100_T_nm": {"field along x": {"current along x": 0.23, "current along y": 0.43, "current along z": 0.84}, "field along y": {"current along x": 0.43, "current along y": 0.23, "current along z": 0.84}, "field along z": {"current along x": 0.2, "current along y": 0.2, "current along z": 0.16}}}, "Fermi_surface": {"r²SCAN": {"rho_lambda_1e-16_ohm_m2": {"along a": 17.6, "along c": 10.4, "mean": 14.3}, "mean_speed_1e5_m_s": 7.15, "ballistic_conductance_1e15_S_m2": {"(001)": 0.625, "(100)": 0.461, "(110)": 0.468, "(101)": 0.489, "(111)": 0.477}}, "PBEsol": {"rho_lambda_1e-16_ohm_m2": {"along a": 17.9, "along c": 10.0, "mean": 14.2}, "mean_speed_1e5_m_s": 6.93, "ballistic_conductance_1e15_S_m2": {"(001)": 0.645, "(100)": 0.456, "(110)": 0.464, "(101)": 0.488, "(111)": 0.476}}, "LAK": {"rho_lambda_1e-16_ohm_m2": {"along a": 17.3, "along c": 10.8, "mean": 14.4}, "mean_speed_1e5_m_s": 7.22, "ballistic_conductance_1e15_S_m2": {"(001)": 0.611, "(100)": 0.464, "(110)": 0.472, "(101)": 0.491, "(111)": 0.479}}, "HSE06": {"rho_lambda_1e-16_ohm_m2": {"along a": 17.3, "along c": 11.0, "mean": 14.5}, "mean_speed_1e5_m_s": 8.39, "ballistic_conductance_1e15_S_m2": {"(001)": 0.603, "(100)": 0.463, "(110)": 0.469, "(101)": 0.488, "(111)": 0.476}}, "r²SCAN with spin–orbit coupling": {"rho_lambda_1e-16_ohm_m2": {"along a": 17.6, "along c": 10.5, "mean": 14.4}, "mean_speed_1e5_m_s": 7.07, "ballistic_conductance_1e15_S_m2": {"(001)": 0.62, "(100)": 0.46, "(110)": 0.467, "(101)": 0.488, "(111)": 0.476}}}, "at_0_K": {"Hall_coefficient_1e-10_m3_C": {"r²SCAN": {"equal_mean_free_paths": {"field along a": -0.441, "field along c": -0.391, "mean": -0.424}, "equal_relaxation_times": {"field along a": -0.393, "field along c": -0.336, "mean": -0.374}}}, "largest_change_of_a_component_with_finer_meshes_and_sheets_in_r²SCAN": {"equal_mean_free_paths": {"1e-10_m3_C": 0.001, "percent_of_the_largest_component": 0.1}, "equal_relaxation_times": {"1e-10_m3_C": 0.003, "percent_of_the_largest_component": 0.7}}}, "copper_calculated_likewise": {"Hall_coefficient_at_295_K_1e-10_m3_C": {"with_the_phonons'_scattering": {"r²SCAN": -0.399, "PBEsol": -0.389, "RPBE": -0.477}, "equal_mean_free_paths": {"r²SCAN": -0.357, "PBEsol": -0.358, "LAK": -0.35, "HSE06": -0.375}, "equal_relaxation_times": {"r²SCAN": -0.452, "PBEsol": -0.453, "LAK": -0.444, "HSE06": -0.472}}, "transverse_magnetoresistance_at_100_T_nm_percent": {"r²SCAN": 0.027, "PBEsol": 0.027, "LAK": 0.027, "HSE06": 0.028}}, "structure_in_r²SCAN": {"conventional_cell": {"lengths_A": [4.2978, 4.2978, 10.241], "angles_deg": [90.0, 90.0, 90.0]}, "primitive_vectors_A": [[-2.1489, 2.1489, 5.1205], [2.1489, -2.1489, 5.1205], [2.1489, 2.1489, -5.1205]], "fractional_sites": [["Ca", 0.0, 0.0, 0.0], ["Pd", 0.75, 0.25, 0.5], ["Pd", 0.25, 0.75, 0.5], ["As", 0.3803, 0.3803, 0.0], ["As", 0.6197, 0.6197, 0.0]]}, "notes_on_the_results": {"doubts": ["In HSE06 the program warned of a possible lower state, with a gap or unpaired spins, though true metals can get that warning too. None was searched for.", "In r²SCAN its bands' parts of the mean Hall coefficient for equal paths nearly cancel, so unequal scattering could change even its sign."]}, "run_times": ["r²SCAN relaxation of the crystal, with a search for lower electronic states, in our DFT code (5 atoms): 219 s on 32 vCPUs (AMD EPYC).", "r²SCAN Fermi sheets at 295 K, with their orbits in a magnetic field, in our DFT code (5 atoms): 62 s on 16 vCPUs (AMD EPYC).", "r²SCAN Fermi sheets at 0 K, with their orbits in a magnetic field, in our DFT code, 2 runs (5 atoms): 45 to 86 s each on 16 vCPUs (AMD EPYC 9755, Intel Xeon).", "PBEsol Fermi sheets at 295 K, with their orbits in a magnetic field, in our DFT code (5 atoms): 90 s on 16 vCPUs (Intel Xeon).", "LAK Fermi sheets at 295 K, with their orbits in a magnetic field, in our DFT code (5 atoms): 81 s on 16 vCPUs (Intel Xeon).", "HSE06 Fermi sheets at 295 K, with their orbits in a magnetic field, in our DFT code (5 atoms): 82 s on 16 vCPUs (AMD EPYC).", "r²SCAN with spin–orbit coupling Fermi sheets at 295 K, with their orbits in a magnetic field, in our DFT code (5 atoms): 124 s on 16 vCPUs (AMD EPYC 9755)."]}